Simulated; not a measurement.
{"formula": "ScPd2Sn", "space_group": "Fm-3m", "property": "orbital make-up of the electronic states", "method": {"name": "r²SCAN, with Löwdin's projections of the states", "program": "our DFT code", "known_error": "In our tests on 61 crystals, our DFT code and VASP agreed within 0.05 eV on a centre and 1 point on a share nine times in ten, but another choice of orbitals often changes a share by 10 to 60% of itself, and typically moves a centre by 0.1 eV, or by 0.3 for an early metal's d and 0.7 for a metal's p."}, "notes": ["Our DFT code projects the states on free atoms' orbitals, made orthogonal by Löwdin's method, and our own script averages over energy, so counts and shares are approximate.", "A shell's centre is the mean energy of the middle 80% of its filled states, over all its element's atoms, and its marks are the means around their 10% and 90% points. Its count includes its share of the bonds, so a formally empty shell has one too.", "Energies are from the Fermi level, and states are counted down to −12 eV, or −17 for Sc 3d, Sn 5s and Sn 5p. A shell may have gaps between its marks, so its centre is a mean and needn't be a level. Weight in a distant band can pull a mark far out, and the centre too.", "Densities of states are of both spins, and are converged to about 5%, except beside narrow peaks and in dips. Those at the Fermi level are averaged over about 0.1 eV, so beside a steep edge they take in its tail.", "The rest of the states lies in shells that aren't named, such as most elements' outer s, or in no orbital, as between the atoms. Most metals' empty p shells aren't projected on, so their neighbours' counts and shares take in part of that weight.", "The d shell of Sc is wide enough to take in part of the neighbours' states, so its weight in the filled states and at the Fermi level can be too high.", "These states are calculated without spin–orbit coupling, which would split Sn 5p."], "structure": {"cell": {"a": 6.539}, "sites": [["Sc", "4a", 0, 0, 0], ["Pd", "8c", 0.25, 0.25, 0.25], ["Sn", "4b", 0.5, 0.5, 0.5]], "relaxed_in": "r²SCAN", "starting_structure": "a measured one from the Crystallography Open Database"}, "values": {"filled_shells": {"Sc 3d": {"electrons_per_atom": 1.8, "centre_eV": -2.63, "lower_mark_eV": -5.8, "upper_mark_eV": -0.3}, "Pd 4d": {"electrons_per_atom": 9.3, "centre_eV": -3.5, "lower_mark_eV": -4.8, "upper_mark_eV": -2.0}, "Sn 5s": {"electrons_per_atom": 1.3, "centre_eV": -8.22, "lower_mark_eV": -9.4, "upper_mark_eV": -2.6}, "Sn 5p": {"electrons_per_atom": 3.1, "centre_eV": -3.43, "lower_mark_eV": -5.6, "upper_mark_eV": -0.6}}, "states_at_the_fermi_level_per_eV_per_atom": 0.42, "mean_states_per_eV_per_atom_in_ranges_from_the_fermi_level": {"−1.5 to 0 eV": 0.54, "−0.3 to 0 eV": 0.45, "0 to 0.3 eV": 0.44, "0 to 1.5 eV": 0.37}, "shares_at_the_fermi_level_percent": {"Sc 3d": 33, "Pd 4d": 28, "Sn 5p": 28, "Sn 5s": 2, "the rest": 8}, "states_at_the_fermi_level_per_eV_per_atom_of_its_element": {"Sc 3d": 0.56, "Pd 4d": 0.24, "Sn 5s": 0.035, "Sn 5p": 0.48}}, "ground_state": {"method": "r²SCAN", "program": "our DFT code", "energy_above_hull_meV_per_atom": 0, "magnetic_order": "none"}, "notes_on_the_results": {"notes": ["Within 1.5 eV of the Fermi level the density of states, per eV and atom and averaged over about 0.1 eV, is highest (0.94) at −1.15 eV. It stays above half of that from −1.28 to −0.38 eV. Within 1.5 eV of the Fermi level it is lowest (0.15) at the lower end of that range."]}, "run_times": {"this_property": ["Our DFT code, r²SCAN single point with density of states (4 atoms, 10×10×10 k-mesh, 17×17×17 k-mesh for the density of states): 5 s on 4 vCPUs (AMD EPYC)."]}}